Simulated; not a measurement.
{"formula": "Mg4Mn9O13", "space_group": "R3m", "property": "Bader charges", "method": {"name": "r²SCAN+U (U = 1.7 eV on Mn), with Bader's analysis of the density", "program": "our DFT code", "known_error": "In our tests on over 100 crystals, our DFT code's and VASP's mean charges of an element differed by 0.01 e in the median, and by about 0.3 e at most, in perchlorates, where our DFT code's match a calculation with all the electrons."}, "notes": ["Sites are numbered by element in the order of the structure's list, and are given only where an element's atoms differ by 0.05 e or more.", "A Bader charge is not an oxidation state: in a salt it's usually smaller, and in an alloy it also counts how the atoms share the space.", "Our own script averages the atoms' charges, and gives any maximum of the density on a bond between two like atoms of a non-metal or metalloid to those atoms.", "The remaining notes are on the crystal's structure and ground state.", "In our tests on oxides of divalent Mn or Ni, the gap in r²SCAN with a U was mostly too narrow, by up to 1.8 eV.", "r²SCAN+U can choose the wrong magnetic order, or give one to a crystal that really has none."], "caution": "The crystal's structure or ground state is in some doubt; see the notes after the results.", "structure": {"cell": {"a": 3.08, "c": 99.32}, "sites": [["Mg", "3a", 0, 0, 0], ["Mg", "3a", 0, 0, 0.0746], ["Mg", "3a", 0, 0, 0.1514], ["Mg", "3a", 0, 0, 0.6908], ["Mn", "3a", 0, 0, 0.2292], ["Mn", "3a", 0, 0, 0.3081], ["Mn", "3a", 0, 0, 0.3827], ["Mn", "3a", 0, 0, 0.4595], ["Mn", "3a", 0, 0, 0.5362], ["Mn", "3a", 0, 0, 0.6151], ["Mn", "3a", 0, 0, 0.7665], ["Mn", "3a", 0, 0, 0.8433], ["Mn", "3a", 0, 0, 0.9222], ["O", "3a", 0, 0, 0.036], ["O", "3a", 0, 0, 0.113], ["O", "3a", 0, 0, 0.1898], ["O", "3a", 0, 0, 0.2687], ["O", "3a", 0, 0, 0.3454], ["O", "3a", 0, 0, 0.4198], ["O", "3a", 0, 0, 0.4966], ["O", "3a", 0, 0, 0.5757], ["O", "3a", 0, 0, 0.6548], ["O", "3a", 0, 0, 0.7295], ["O", "3a", 0, 0, 0.8062], ["O", "3a", 0, 0, 0.8827], ["O", "3a", 0, 0, 0.9616]], "relaxed_in": "r²SCAN+U (U = 1.7 eV on Mn)", "starting_structure": "a calculated one from the Materials Project"}, "values": {"mean_charges_e": {"Mg": 1.75, "Mn": 1.48, "O": -1.56}, "charges_of_unlike_sites_e": {"O1": -1.61, "O2": -1.48, "O3": -1.48, "O4": -1.48, "O5": -1.74, "O6": -1.61, "O7": -1.61, "O8": -1.48, "O9": -1.61, "O10": -1.61, "O11": -1.61, "O12": -1.48, "O13": -1.48}, "mean_basin_volumes_Å3": {"Mg": 4.6, "Mn": 9.4, "O": 13.0}}, "ground_state": {"method": "r²SCAN+U", "program": "our DFT code", "energy_above_hull_meV_per_atom": 14, "magnetic_order": "antiferromagnetic"}, "notes_on_the_results": {"notes": ["The remaining notes are on the crystal's structure and ground state.", "In its magnetic order, a distortion strains the crystal by up to 0.7% and shifts atoms by up to 0.06 Å, which is averaged out in the structure that is given."]}, "run_times": {"this_property": ["Our DFT code, r²SCAN+U single point with Bader charges (52 atoms, 72 k-points, spin-polarised): 3.1 min on 16 vCPUs (AMD EPYC)."]}}